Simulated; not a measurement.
{"formula": "NbSe2", "space_group": "R3m", "property": "plasma frequency and Fermi velocity", "method": {"name": "r²SCAN+rVV10", "program": "The DFT code and BoltzTraP2 26.3.1", "known_error": "In our tests on 28 metals, its plasma frequencies missed the measured ones by 13% in the median and were mostly too high, most of all in the magnets Fe and FeSn, at 1.7 and 2.6 times the measured."}, "notes": ["BoltzTraP2 interpolated the bands from 852 irreducible k-points. The sums over the Fermi surface are at 300 K, without spin–orbit coupling. The plasma frequency is Drude's, unscreened. All electrons are taken to have one mean free path λ, which isn't calculated. Correlations that make electrons heavier are left out.", "These are the figures of the magnetic order that is given, and can change much with that order.", "The remaining notes are on the crystal's structure and ground state.", "r²SCAN+rVV10 can give a metal moments that are too large, or that the real one lacks, and can choose the wrong order."], "caution": "The crystal's structure or ground state is in some doubt; see the notes after the results.", "structure": {"cell": {"a": 3.473, "c": 19.383}, "sites": [["Nb", "3a", 0, 0, 0], ["Se", "3a", 0, 0, 0.2474], ["Se", "3a", 0, 0, 0.4196]], "relaxed_in": "r²SCAN+rVV10", "starting_structure": "a calculated one from the Alexandria database"}, "values": {"plasma_frequency_eV": 1.42, "rms_fermi_velocity_1e5_m_per_s": 2.1, "resistivity_times_mean_free_path_1e-16_ohm_m2": 63.1, "lowest_plasma_frequency_eV": 1.04, "highest_plasma_frequency_eV": 1.58, "resistivity_times_mean_free_path_along_best_axis_1e-16_ohm_m2": 48.3, "resistivity_times_mean_free_path_along_worst_axis_1e-16_ohm_m2": 162, "spin_polarisation_of_current_percent": 29}, "measured": ["Measured on NbSe2 (P63/mmc): plasma energy 2.71 eV (in the basal plane, from the integrated optical conductivity, on a single crystal).", "Measured on NbSe2 (P63/mmc): plasma energy 1.21 eV (along c, conductivity sum rule to 8)."], "ground_state": {"method": "r²SCAN+rVV10", "program": "dft", "energy_above_hull_meV_per_atom": 0, "magnetic_order": "ferromagnetic", "kind_of_order_is_decided_in_this_method": false}, "notes_on_the_results": {"notes": ["The plasma frequency is 1.58 eV in the ab plane and 1.04 along c, with a root mean square of 1.42.", "The resistivity times λ is 48.3 × 10⁻¹⁶ Ω m² in the ab plane and 162 along c, with a harmonic mean of 63.1.", "The mean plasma frequency is 1.14 eV for the majority spin and 0.85 eV for the minority spin, which add in squares. In these sums the two spins have 0.05 and 0.35 states per eV and atom, with root-mean-square velocities of 4.77 and 1.34 × 10⁵ m/s. With one relaxation time, the current's spin polarisation is 29%, in favour of the majority spin.", "The remaining notes are on the crystal's structure and ground state.", "The crystal's relaxation began in space group Fmm2 with 3 atoms in the primitive cell, and didn't keep that symmetry, though it ended within 0.03 Å of some that it had lacked.", "The magnetic order is undecided, since the lowest states are too close to rank with confidence."]}, "run_times": {"this_property": ["r²SCAN+rVV10 single point with band energies, 3 runs (3 atoms, 3,249 k-points, spin-polarised): from 24 s (bands at 280 k-points) to 30 s (bands at 852 k-points) on 16 vCPUs (AMD EPYC), summing to 82 s.", "BoltzTraP2, band interpolation and Boltzmann transport, 2 runs (3 atoms, 4 bands): 4 s (280 irreducible k-points) and 6 s (852 irreducible k-points) on 4 vCPUs (AMD EPYC).", "Together these used 23 vCPU-minutes."]}}